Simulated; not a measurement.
{"material": "Ru₂P on β-Ga₂O₃(100)", "family": "contacts to zinc oxide and gallium oxide", "design": {"semiconductor": "beta-Ga2O3", "face": "(100)", "contact": "Ru2P"}, "name": "Ru₂P on β-Ga₂O₃(100)", "semiconductor": "beta-Ga2O3", "semiconductor_face": "(100)", "contact": "Ru2P", "contact_structure": "relaxed from COD 9009203", "contact_space_group": "Pnma", "spin": "none, so any magnetic order is left out", "terminating_element": null, "segregated_element": null, "method": "Periodic cells of alternating semiconductor and contact, each with two interfaces and its own orientation of the contact, which takes the strain. The learned potential PET-MAD chose each cell's endings and arrangement. The DFT code then relaxed all but the semiconductor's middle in r²SCAN (PAW, 480 eV). A barrier joins r²SCAN's Fermi level to the bulk's HSE06 band edges through the electrostatic potential in that middle. It and the interface energy are means of the cell's two interfaces. The interface energy is against the bulk semiconductor and the strained contact, whose strain energy is the learned potential's, at the chemical potentials given, which are in the middle of any range that is left free, and against the pure element for any added atoms. That with no reservoir has each cell at the potentials that favour it least, of those that the two crystals allow. A relaxation has settled once its forces are under 0.12 eV/Å and the next step promises under 0.03 eV, or once they are under 0.35 eV/Å and two steps have gained under 0.03 eV.", "check_against_measurements": {"summary": "This method failed its comparison with measurements on such contacts. Against published electron barriers of 28 contacts on ZnO and β-Ga₂O₃, it was 0.57 eV off (root mean square), and 0.28 eV too low on average. The difference between two contacts was 0.75 eV off, which is worse than the 0.25 eV of predicting none, as it makes barriers vary with the metal far more than measured ones do. Compounds and interface energies are unchecked. That comparison came before the search was made to favour stoichiometric faces, and a rerun of most of its cases was still worse than predicting none. The calculated gaps of ZnO and β-Ga₂O₃ are only 2.50 and 4.19 eV, against a measured 3.35 (as quoted in Allen's thesis, University of Canterbury, 2008) and 4.88 (as quoted by Mock et al., Physical Review B 96, 245205, 2017), so hole barriers are probably too low. So these values are this method's, and aren't known to be a real contact's.", "properties": {}}, "notes": ["every interface is clean and at 0 K; the search lets the outer 3 to 4 Å of each crystal mix, which for a reactive metal can take up most or all of the contact, as that may be only 11 Å thick", "the search is short and can miss the lowest arrangement, and the barriers have no image lowering or band bending", "the k-mesh is shifted to leave out the zone's centre, so states at a band's very edge aren't sampled; a negative barrier means that the Fermi level lies in the band, and its size is rough", "in choosing the cells, any more or less O than a stoichiometric face has was priced at whichever end of the semiconductor's range of chemical potentials favours it least"], "caution": "Some of these results are doubtful; see the notes after them.", "electron_barrier_eV": 0.75, "hole_barrier_eV": 3.44, "hse06_band_gap_eV": 4.19, "interface_energy_J_per_m2": 1.88, "interface_energy_with_no_reservoir_J_per_m2": 2.03, "values_are": "means over the cells", "cells_without_a_result": 0, "barrier_standard_error_eV": 0.19, "barrier_standard_error_is": "from the 0.27 eV by which such a contact's cells usually scatter", "chemical_potentials_against_the_elements_eV": {"Ga": -2.61, "O": -1.74, "Ru": -0.33, "P": -0.66}, "cells": [{"contact_face": "(001)", "contact_strains_percent": [4.0, 0.3], "area_angstrom2": 70.6, "formula": "Ga64O96P30Ru56", "electron_barrier_eV": 0.7, "hole_barrier_eV": 3.48, "interface_energy_J_per_m2": 1.95, "k_mesh": [4, 2, 1], "largest_force_eV_per_angstrom": 0.077, "relaxation_settled": true, "thickest_mixed_layer_angstrom": 0.0, "contact_atoms": 86, "contact_atoms_over_3.6_angstrom_from_the_semiconductors": 72, "structure_from_the_learned_potential": {"lattice_angstrom": [[6.077, 0.0, 0.0], [0.0, 11.616, 0.0], [-2.458, 5.821, 41.737]], "species": ["Ru", "Ru", "Ru", "P", "P", "P", "Ru", "Ru", "Ru", "Ru", "Ru", "P", "P", "P", "Ru", "O", "O", "O", "O", "O", "O", "O", "O", "Ga", "Ga", "Ga", "Ga", "Ga", "Ga", "Ga", "Ga", "O", "O", "O", "O", "O", "O", "O", "O", "Ga", "Ga", "Ga", "Ga", "Ga", "Ga", "Ga", "Ga", "O", "O", "O", "O", "O", "O", "O", "O", "O", "O", "O", "O", "O", "O", "O", "O", "Ga", "Ga", "Ga", "Ga", "Ga", "Ga", "Ga", "Ga", "O", "O", "O", "O", "O", "O", "O", "O", "Ga", "Ga", "Ga", "Ga", "Ga", "Ga", "Ga", "Ga", "O", "O", "O", "O", "O", "O", "O", "O", "O", "O", "O", "O", "O", "O", "O", "O", "Ga", "Ga", "Ga", "Ga", "Ga", "Ga", "Ga", "Ga", "O", "O", "O", "O", "O", "O", "O", "O", "Ga", "Ga", "Ga", "Ga", "Ga", "Ga", "Ga", "Ga", "O", "O", "O", "O", "O", "O", "O", "O", "O", "O", "O", "O", "O", "O", "O", "O", "Ga", "Ga", "Ga", "Ga", "Ga", "Ga", "Ga", "Ga", "O", "O", "O", "O", "O", "O", "O", "O", "Ga", "Ga", "Ga", "Ga", "Ga", "Ga", "Ga", "O", "O", "O", "O", "O", "O", "Ga", "O", "O", "Ru", "Ru", "P", "P", "P", "Ru", "Ru", "Ru", "Ru", "Ru", "Ru", "P", "P", "P", "Ru", "Ru", "Ru", "Ru", "Ru", "Ru", "P", "P", "P", "Ru", "Ru", "Ru", "Ru", "Ru", "Ru", "P", "P", "P", "Ru", "Ru", "Ru", "Ru", "Ru", "Ru", "P", "P", "P", "Ru", "Ru", "Ru", "Ru", "Ru", "Ru", "P", "P", "P", "Ru", "Ru", "Ru", "Ru", "Ru", "Ru", "P", "P", "P", "Ru", "Ru", "Ru", "Ru", "Ru", "Ru", "P", "P", "P", "Ru", "Ru", "Ru"], "cartesian_positions_angstrom": [[1.56, 1.482, -15.372], [1.514, 5.425, -15.344], [2.019, 9.204, -15.245], [3.514, 10.98, -14.896], [3.383, 3.313, -14.76], [3.365, 7.3, -14.827], [5.701, 7.372, -14.767], [5.739, 3.412, -14.593], [5.843, 10.959, -14.634], [3.96, 1.323, -13.834], [3.898, 5.319, -13.814], [6.239, 1.379, -13.645], [0.496, 9.104, -13.541], [6.222, 5.424, -13.526], [1.684, 7.119, -13.198], [1.626, 7.425, -11.05], [4.591, 7.518, -11.01], [1.492, 1.669, -10.993], [4.486, 1.68, -11.06], [1.497, 4.181, -10.966], [4.558, 10.048, -10.967], [4.512, 4.222, -11.016], [1.568, 9.998, -10.902], [6.082, 8.803, -10.79], [6.044, 2.94, -10.762], [3.099, 8.782, -10.696], [2.995, 2.944, -10.727], [4.57, 5.875, -10.108], [1.539, 5.806, -10.054], [4.543, 0.067, -10.079], [1.516, 0.049, -10.05], [0.006, 5.873, -9.056], [3.063, 5.866, -9.041], [6.059, 0.08, -9.04], [3.039, 0.08, -9.024], [0.023, 8.7, -8.882], [3.059, 8.695, -8.828], [6.043, 2.91, -8.869], [3.022, 2.912, -8.845], [4.592, 8.746, -7.812], [1.526, 8.75, -7.813], [4.54, 2.945, -7.802], [1.49, 2.938, -7.82], [-0.001, 5.768, -7.057], [3.04, 5.764, -7.057], [6.074, 11.577, -7.054], [3.041, 11.568, -7.052], [4.567, 10.368, -6.992], [4.558, 4.566, -6.983], [1.513, 4.567, -7.01], [1.517, 10.375, -7.001], [4.571, 7.149, -6.887], [1.522, 7.15, -6.89], [4.553, 1.345, -6.882], [1.508, 1.346, -6.889], [0.004, 5.963, -5.062], [0.0, 0.156, -5.061], [3.038, 5.962, -5.066], [3.036, 0.154, -5.066], [0.0, 8.578, -4.931], [0.0, 2.77, -4.931], [3.038, 8.578, -4.931], [3.038, 2.77, -4.931], [1.519, 7.369, -4.864], [1.519, 1.561, -4.864], [4.557, 7.369, -4.864], [4.557, 1.561, -4.864], [0.0, 4.38, -4.054], [0.0, 10.188, -4.054], [3.038, 4.38, -4.054], [3.038, 10.188, -4.054], [1.519, 4.423, -3.02], [1.519, 10.231, -3.02], [4.557, 4.423, -3.02], [4.557, 10.231, -3.02], [1.519, 7.234, -2.931], [1.519, 1.426, -2.931], [4.557, 7.234, -2.931], [4.557, 1.426, -2.931], [3.038, 7.276, -1.897], [3.038, 1.469, -1.897], [0.0, 7.276, -1.897], [0.0, 1.469, -1.897], [1.519, 4.288, -1.087], [1.519, 10.096, -1.087], [4.557, 4.288, -1.087], [4.557, 10.096, -1.087], [3.038, 3.079, -1.02], [3.038, 8.886, -1.02], [0.0, 3.079, -1.02], [0.0, 8.886, -1.02], [3.038, 5.69, -0.913], [3.038, 11.498, -0.913], [0.0, 5.69, -0.913], [0.0, 11.498, -0.913], [1.519, 4.504, 0.913], [1.519, 10.312, 0.913], [4.557, 4.504, 0.913], [4.557, 10.312, 0.913], [1.519, 7.116, 1.02], [1.519, 1.308, 1.02], [4.557, 7.116, 1.02], [4.557, 1.308, 1.02], [3.038, 5.907, 1.087], [3.038, 0.099, 1.087], [0.0, 5.907, 1.087], [0.0, 0.099, 1.087], [1.519, 2.918, 1.897], [1.519, 8.726, 1.897], [4.557, 2.918, 1.897], [4.557, 8.726, 1.897], [3.038, 2.961, 2.931], [3.038, 8.769, 2.931], [0.0, 2.961, 2.931], [0.0, 8.769, 2.931], [3.038, 5.772, 3.02], [3.038, 11.58, 3.02], [0.0, 5.772, 3.02], [0.0, 11.58, 3.02], [4.557, 5.814, 4.054], [4.557, 0.006, 4.054], [1.519, 5.814, 4.054], [1.519, 0.006, 4.054], [3.038, 2.826, 4.864], [3.038, 8.634, 4.864], [0.0, 2.826, 4.864], [0.0, 8.634, 4.864], [4.557, 1.616, 4.931], [4.557, 7.424, 4.931], [1.519, 1.616, 4.931], [1.519, 7.424, 4.931], [4.56, 4.23, 5.066], [4.559, 10.045, 5.071], [1.519, 4.228, 5.065], [1.517, 10.046, 5.07], [3.042, 8.863, 6.878], [0.013, 8.855, 6.895], [6.068, 3.042, 6.908], [3.031, 3.035, 6.911], [3.048, 5.633, 6.963], [0.019, 5.634, 7.004], [6.06, 11.452, 7.028], [3.024, 11.463, 7.032], [4.563, 4.433, 7.041], [1.53, 4.426, 7.044], [1.511, 10.259, 7.046], [4.543, 10.256, 7.045], [3.07, 7.256, 7.775], [0.049, 7.259, 7.82], [6.028, 1.457, 7.862], [3.008, 1.46, 7.89], [4.578, 7.282, 8.832], [1.583, 7.283, 8.869], [1.464, 1.487, 8.919], [4.53, 1.485, 8.944], [4.549, 4.355, 9.018], [1.538, 4.352, 9.03], [4.541, 10.106, 9.02], [1.523, 10.109, 9.03], [6.078, 4.386, 10.018], [3.036, 10.149, 10.069], [3.048, 4.36, 10.076], [6.067, 10.126, 10.025], [4.621, 7.262, 10.707], [1.564, 7.263, 10.761], [1.504, 1.457, 10.82], [0.042, 6.015, 10.914], [2.978, 0.155, 10.949], [0.036, 8.501, 10.939], [3.131, 5.98, 11.058], [2.982, 2.75, 10.982], [3.124, 8.538, 11.075], [4.463, 1.453, 10.881], [6.0, 0.123, 10.998], [6.002, 2.781, 11.012], [-0.2, 11.2, 13.143], [-0.199, 3.333, 13.144], [1.314, 1.456, 13.418], [1.2, 5.198, 13.392], [1.194, 9.334, 13.395], [3.659, 1.454, 13.706], [3.51, 9.182, 13.582], [3.512, 5.346, 13.584], [1.608, 7.264, 14.386], [1.865, 11.165, 14.72], [1.867, 3.362, 14.719], [4.211, 11.069, 14.687], [4.213, 3.458, 14.686], [3.9, 7.266, 14.718], [-0.106, 1.454, 15.212], [-0.142, 5.181, 15.211], [-0.151, 9.342, 15.21], [2.696, 1.457, 16.477], [2.679, 5.38, 16.307], [2.685, 9.148, 16.304], [0.89, 3.413, 16.736], [0.959, 7.264, 16.573], [0.889, 11.124, 16.737], [4.654, 3.38, 16.932], [4.718, 7.261, 16.815], [4.654, 11.146, 16.934], [0.346, 1.46, 17.976], [0.313, 5.354, 17.951], [0.314, 9.174, 17.943], [4.117, 1.458, 18.237], [4.075, 5.361, 18.147], [4.076, 9.165, 18.148], [2.385, 3.416, 18.457], [2.419, 7.268, 18.376], [2.381, 11.12, 18.46], [5.378, 3.393, 19.831], [5.399, 7.264, 19.8], [5.411, 11.144, 19.81], [1.061, 1.458, 20.096], [1.052, 5.341, 20.068], [1.071, 9.201, 20.055], [3.372, 1.464, 20.348], [3.374, 5.33, 20.305], [3.388, 9.203, 20.311], [1.62, 3.405, 21.305], [1.623, 7.266, 21.312], [1.629, 11.135, 21.323], [3.933, 3.411, 21.613], [3.933, 7.267, 21.549], [3.941, 11.128, 21.557], [5.667, 1.464, 21.848], [5.655, 5.328, 21.828], [5.694, 9.204, 21.814], [2.638, 1.453, 23.174], [2.667, 5.346, 23.2], [2.629, 9.192, 23.248], [0.837, 3.411, 23.396], [0.989, 7.315, 23.482], [0.95, 11.11, 23.467], [4.628, 3.404, 23.763], [4.731, 7.299, 23.64], [4.705, 11.101, 23.664], [0.348, 1.433, 24.659], [0.343, 5.375, 24.668], [0.354, 9.217, 24.78], [4.099, 1.416, 24.908], [4.105, 5.38, 24.986], [4.098, 9.183, 25.036], [2.197, 3.414, 25.213], [2.44, 7.236, 25.321], [2.38, 11.147, 25.28]]}, "structure_relaxed_in_r2scan": {"lattice_angstrom": [[6.077, 0.0, 0.0], [0.0, 11.616, 0.0], [-2.083, 5.852, 41.841]], "species": ["Ru", "Ru", "Ru", "P", "P", "P", "Ru", "Ru", "Ru", "Ru", "Ru", "P", "P", "P", "Ru", "O", "O", "O", "O", "O", "O", "O", "O", "Ga", "Ga", "Ga", "Ga", "Ga", "Ga", "Ga", "Ga", "O", "O", "O", "O", "O", "O", "O", "O", "Ga", "Ga", "Ga", "Ga", "Ga", "Ga", "Ga", "Ga", "O", "O", "O", "O", "O", "O", "O", "O", "O", "O", "O", "O", "O", "O", "O", "O", "Ga", "Ga", "Ga", "Ga", "Ga", "Ga", "Ga", "Ga", "O", "O", "O", "O", "O", "O", "O", "O", "Ga", "Ga", "Ga", "Ga", "Ga", "Ga", "Ga", "Ga", "O", "O", "O", "O", "O", "O", "O", "O", "O", "O", "O", "O", "O", "O", "O", "O", "Ga", "Ga", "Ga", "Ga", "Ga", "Ga", "Ga", "Ga", "O", "O", "O", "O", "O", "O", "O", "O", "Ga", "Ga", "Ga", "Ga", "Ga", "Ga", "Ga", "Ga", "O", "O", "O", "O", "O", "O", "O", "O", "O", "O", "O", "O", "O", "O", "O", "O", "Ga", "Ga", "Ga", "Ga", "Ga", "Ga", "Ga", "Ga", "O", "O", "O", "O", "O", "O", "O", "O", "Ga", "Ga", "Ga", "Ga", "Ga", "Ga", "Ga", "O", "O", "O", "O", "O", "O", "Ga", "O", "O", "Ru", "Ru", "P", "P", "P", "Ru", "Ru", "Ru", "Ru", "Ru", "Ru", "P", "P", "P", "Ru", "Ru", "Ru", "Ru", "Ru", "Ru", "P", "P", "P", "Ru", "Ru", "Ru", "Ru", "Ru", "Ru", "P", "P", "P", "Ru", "Ru", "Ru", "Ru", "Ru", "Ru", "P", "P", "P", "Ru", "Ru", "Ru", "Ru", "Ru", "Ru", "P", "P", "P", "Ru", "Ru", "Ru", "Ru", "Ru", "Ru", "P", "P", "P", "Ru", "Ru", "Ru", "Ru", "Ru", "Ru", "P", "P", "P", "Ru", "Ru", "Ru"], "cartesian_positions_angstrom": [[1.328, 1.556, -15.398], [1.249, 5.379, -15.411], [1.723, 9.116, -15.29], [3.33, 10.774, -14.867], [3.136, 3.289, -14.836], [3.148, 7.319, -14.86], [5.489, 7.32, -14.82], [5.456, 3.404, -14.647], [5.65, 10.972, -14.631], [3.7, 1.213, -13.999], [3.643, 5.322, -13.932], [5.964, 1.388, -13.691], [0.188, 9.057, -13.544], [5.996, 5.392, -13.554], [1.466, 7.079, -13.242], [1.627, 7.433, -11.022], [4.583, 7.518, -10.963], [1.512, 1.672, -10.955], [4.517, 1.689, -10.95], [1.52, 4.176, -10.922], [4.543, 10.052, -10.926], [4.534, 4.21, -10.943], [1.575, 10.0, -10.885], [6.084, 8.808, -10.84], [6.061, 2.939, -10.728], [3.092, 8.776, -10.697], [3.021, 2.94, -10.693], [4.576, 5.874, -10.09], [1.548, 5.816, -10.054], [4.551, 0.061, -10.044], [1.525, 0.044, -10.051], [0.018, 5.871, -9.027], [3.065, 5.864, -9.009], [6.078, 0.069, -9.004], [3.038, 0.072, -8.986], [0.03, 8.712, -8.886], [3.061, 8.703, -8.811], [6.066, 2.915, -8.822], [3.032, 2.916, -8.799], [4.603, 8.748, -7.832], [1.525, 8.755, -7.825], [4.555, 2.948, -7.789], [1.506, 2.944, -7.792], [0.008, 5.77, -7.059], [3.048, 5.767, -7.058], [6.084, 11.568, -7.052], [3.046, 11.557, -7.048], [4.575, 10.36, -6.965], [4.568, 4.567, -6.948], [1.522, 4.568, -6.958], [1.522, 10.363, -6.957], [4.576, 7.154, -6.871], [1.522, 7.156, -6.87], [4.559, 1.341, -6.857], [1.514, 1.342, -6.856], [0.008, 5.972, -5.035], [0.004, 0.162, -5.035], [3.045, 5.972, -5.041], [3.043, 0.16, -5.04], [0.0, 8.578, -4.931], [0.0, 2.77, -4.931], [3.038, 8.578, -4.931], [3.038, 2.77, -4.931], [1.519, 7.369, -4.864], [1.519, 1.561, -4.864], [4.557, 7.369, -4.864], [4.557, 1.561, -4.864], [0.0, 4.38, -4.054], [0.0, 10.188, -4.054], [3.038, 4.38, -4.054], [3.038, 10.188, -4.054], [1.519, 4.423, -3.02], [1.519, 10.231, -3.02], [4.557, 4.423, -3.02], [4.557, 10.231, -3.02], [1.519, 7.234, -2.931], [1.519, 1.426, -2.931], [4.557, 7.234, -2.931], [4.557, 1.426, -2.931], [3.038, 7.276, -1.897], [3.038, 1.469, -1.897], [0.0, 7.276, -1.897], [0.0, 1.469, -1.897], [1.519, 4.288, -1.087], [1.519, 10.096, -1.087], [4.557, 4.288, -1.087], [4.557, 10.096, -1.087], [3.038, 3.079, -1.02], [3.038, 8.886, -1.02], [0.0, 3.079, -1.02], [0.0, 8.886, -1.02], [3.038, 5.69, -0.913], [3.038, 11.498, -0.913], [0.0, 5.69, -0.913], [0.0, 11.498, -0.913], [1.519, 4.504, 0.913], [1.519, 10.312, 0.913], [4.557, 4.504, 0.913], [4.557, 10.312, 0.913], [1.519, 7.116, 1.02], [1.519, 1.308, 1.02], [4.557, 7.116, 1.02], [4.557, 1.308, 1.02], [3.038, 5.907, 1.087], [3.038, 0.099, 1.087], [0.0, 5.907, 1.087], [0.0, 0.099, 1.087], [1.519, 2.918, 1.897], [1.519, 8.726, 1.897], [4.557, 2.918, 1.897], [4.557, 8.726, 1.897], [3.038, 2.961, 2.931], [3.038, 8.769, 2.931], [0.0, 2.961, 2.931], [0.0, 8.769, 2.931], [3.038, 5.772, 3.02], [3.038, 11.58, 3.02], [0.0, 5.772, 3.02], [0.0, 11.58, 3.02], [4.557, 5.814, 4.054], [4.557, 0.006, 4.054], [1.519, 5.814, 4.054], [1.519, 0.006, 4.054], [3.038, 2.826, 4.864], [3.038, 8.634, 4.864], [0.0, 2.826, 4.864], [0.0, 8.634, 4.864], [4.557, 1.616, 4.931], [4.557, 7.424, 4.931], [1.519, 1.616, 4.931], [1.519, 7.424, 4.931], [4.557, 4.221, 5.032], [4.556, 10.037, 5.039], [1.516, 4.219, 5.033], [1.515, 10.04, 5.04], [3.037, 8.862, 6.847], [0.006, 8.854, 6.859], [6.06, 3.039, 6.876], [3.032, 3.032, 6.881], [3.04, 5.635, 6.912], [0.009, 5.639, 6.942], [6.054, 11.46, 6.98], [3.024, 11.469, 6.989], [4.557, 4.433, 7.036], [1.522, 4.426, 7.039], [1.508, 10.268, 7.044], [4.541, 10.259, 7.043], [3.056, 7.249, 7.758], [0.03, 7.252, 7.802], [6.014, 1.453, 7.865], [3.021, 1.454, 7.899], [4.563, 7.278, 8.794], [1.564, 7.278, 8.824], [1.463, 1.484, 8.873], [4.531, 1.48, 8.942], [4.544, 4.364, 8.979], [1.524, 4.366, 8.985], [4.539, 10.109, 8.983], [1.514, 10.109, 8.987], [6.069, 4.372, 10.004], [3.03, 10.149, 10.043], [3.038, 4.359, 10.046], [6.062, 10.136, 10.009], [4.596, 7.26, 10.686], [1.547, 7.26, 10.729], [1.5, 1.455, 10.784], [0.019, 6.015, 10.866], [2.961, 0.153, 10.898], [0.018, 8.5, 10.89], [3.097, 5.989, 10.995], [2.963, 2.754, 10.927], [3.096, 8.531, 11.017], [4.454, 1.453, 10.965], [6.028, 0.129, 10.963], [6.03, 2.776, 10.98], [-0.241, 11.195, 13.174], [-0.237, 3.337, 13.18], [1.27, 1.456, 13.444], [1.152, 5.221, 13.434], [1.147, 9.309, 13.432], [3.657, 1.457, 13.737], [3.472, 9.192, 13.665], [3.478, 5.34, 13.678], [1.612, 7.265, 14.466], [1.835, 11.176, 14.743], [1.84, 3.352, 14.746], [4.186, 11.08, 14.725], [4.19, 3.448, 14.728], [3.9, 7.27, 14.739], [-0.172, 1.458, 15.264], [-0.154, 5.186, 15.264], [-0.162, 9.341, 15.257], [2.602, 1.456, 16.504], [2.592, 5.366, 16.375], [2.597, 9.16, 16.365], [0.837, 3.419, 16.757], [0.893, 7.261, 16.628], [0.832, 11.115, 16.751], [4.578, 3.387, 16.992], [4.655, 7.262, 16.862], [4.579, 11.146, 16.991], [0.273, 1.46, 18.002], [0.243, 5.346, 18.001], [0.246, 9.18, 17.988], [4.04, 1.46, 18.25], [4.0, 5.366, 18.192], [4.004, 9.16, 18.183], [2.286, 3.423, 18.531], [2.327, 7.268, 18.463], [2.271, 11.109, 18.525], [5.404, 3.396, 19.869], [5.431, 7.263, 19.846], [5.429, 11.134, 19.843], [1.027, 1.455, 20.143], [1.024, 5.342, 20.136], [1.034, 9.186, 20.12], [3.344, 1.46, 20.375], [3.35, 5.33, 20.36], [3.363, 9.194, 20.35], [1.652, 3.398, 21.38], [1.663, 7.266, 21.401], [1.666, 11.127, 21.374], [3.979, 3.4, 21.676], [3.991, 7.269, 21.627], [3.984, 11.13, 21.62], [5.65, 1.452, 21.915], [5.644, 5.329, 21.918], [5.662, 9.201, 21.9], [2.887, 1.459, 23.172], [2.861, 5.324, 23.231], [2.877, 9.19, 23.251], [1.006, 3.428, 23.519], [1.129, 7.277, 23.586], [1.108, 11.115, 23.538], [4.796, 3.412, 23.823], [4.87, 7.268, 23.731], [4.852, 11.116, 23.724], [0.502, 1.424, 24.707], [0.477, 5.37, 24.805], [0.522, 9.214, 24.766], [4.259, 1.432, 24.977], [4.244, 5.349, 25.081], [4.268, 9.188, 25.108], [2.369, 3.427, 25.308], [2.624, 7.247, 25.341], [2.559, 11.145, 25.299]]}}, {"contact_face": "(001)", "contact_strains_percent": [5.0, -0.6], "area_angstrom2": 70.6, "formula": "Ga64O96P30Ru56", "electron_barrier_eV": 0.79, "hole_barrier_eV": 3.39, "interface_energy_J_per_m2": 1.81, "rough_electron_barriers_at_the_semiconductors_upper_and_lower_faces_from_the_field_in_its_middle_eV": [0.85, 0.74], "k_mesh": [6, 2, 1], "largest_force_eV_per_angstrom": 0.056, "relaxation_settled": true, "thickest_mixed_layer_angstrom": 0.0, "contact_atoms": 86, "contact_atoms_over_3.6_angstrom_from_the_semiconductors": 72, "structure_from_the_learned_potential": {"lattice_angstrom": [[0.0, 5.808, 0.0], [-12.153, 0.0, 0.0], [-0.016, 0.416, 41.579]], "species": ["Ru", "Ru", "Ru", "P", "P", "P", "Ru", "Ru", "Ru", "P", "Ru", "Ru", "P", "P", "Ru", "O", "O", "O", "O", "O", "O", "O", "Ga", "O", "Ga", "Ga", "Ga", "Ga", "Ga", "Ga", "Ga", "O", "O", "O", "O", "O", "O", "O", "O", "Ga", "Ga", "Ga", "Ga", "Ga", "Ga", "Ga", "Ga", "O", "O", "O", "O", "O", "O", "O", "O", "O", "O", "O", "O", "O", "O", "O", "O", "Ga", "Ga", "Ga", "Ga", "Ga", "Ga", "Ga", "Ga", "O", "O", "O", "O", "O", "O", "O", "O", "Ga", "Ga", "Ga", "Ga", "Ga", "Ga", "Ga", "Ga", "O", "O", "O", "O", "O", "O", "O", "O", "O", "O", "O", "O", "O", "O", "O", "O", "Ga", "Ga", "Ga", "Ga", "Ga", "Ga", "Ga", "Ga", "O", "O", "O", "O", "O", "O", "O", "O", "Ga", "Ga", "Ga", "Ga", "Ga", "Ga", "Ga", "Ga", "O", "O", "O", "O", "O", "O", "O", "O", "O", "O", "O", "O", "O", "O", "O", "O", "Ga", "Ga", "Ga", "Ga", "Ga", "Ga", "Ga", "Ga", "O", "O", "O", "O", "O", "O", "O", "O", "Ga", "Ga", "Ga", "Ga", "Ga", "O", "O", "Ga", "Ga", "O", "O", "Ga", "O", "O", "O", "O", "Ru", "Ru", "P", "P", "P", "Ru", "Ru", "Ru", "Ru", "Ru", "Ru", "P", "P", "P", "Ru", "Ru", "Ru", "Ru", "Ru", "Ru", "P", "P", "P", "Ru", "Ru", "Ru", "Ru", "Ru", "Ru", "P", "P", "P", "Ru", "Ru", "Ru", "Ru", "Ru", "Ru", "P", "P", "P", "Ru", "Ru", "Ru", "Ru", "Ru", "Ru", "P", "P", "P", "Ru", "Ru", "Ru", "Ru", "Ru", "Ru", "P", "P", "P", "Ru", "Ru", "Ru", "Ru", "Ru", "Ru", "P", "P", "P", "Ru", "Ru", "Ru"], "cartesian_positions_angstrom": [[-5.733, 1.82, -15.184], [-9.426, 1.823, -15.185], [-1.5, 2.269, -15.003], [-11.754, 3.633, -14.596], [-3.399, 3.636, -14.593], [-7.577, 3.399, -14.584], [-7.578, 5.645, -14.638], [-3.518, 5.914, -14.407], [-11.64, 5.911, -14.412], [-1.502, 0.557, -13.546], [-5.432, 4.031, -13.528], [-9.726, 4.03, -13.534], [-5.643, 0.488, -13.37], [-9.514, 0.487, -13.376], [-7.571, 1.835, -13.025], [-10.667, 4.23, -11.065], [-4.522, 4.229, -11.07], [-4.506, 1.692, -10.974], [-1.517, 1.652, -10.987], [-10.681, 1.694, -10.973], [-1.519, 4.176, -10.974], [-7.602, 1.646, -10.903], [-6.046, 2.962, -10.82], [-7.599, 4.204, -10.899], [-9.148, 2.964, -10.805], [-3.014, 2.923, -10.716], [-0.024, 2.925, -10.716], [-4.538, 0.049, -10.091], [-10.65, 0.052, -10.09], [-1.517, 0.011, -10.065], [-7.595, -0.007, -9.988], [-9.149, 0.061, -9.027], [-6.04, 0.06, -9.03], [-3.036, 0.028, -9.033], [0.001, 0.029, -9.032], [-6.058, 2.918, -8.9], [-9.134, 2.918, -8.89], [-3.035, 2.915, -8.835], [-0.002, 2.915, -8.833], [-7.593, 2.938, -7.868], [-4.569, 2.937, -7.813], [-10.624, 2.938, -7.807], [-1.519, 2.942, -7.786], [-6.071, 5.76, -7.048], [-9.119, 5.759, -7.047], [-3.042, 5.754, -7.047], [-12.15, 5.755, -7.047], [-7.594, 4.561, -7.033], [-4.56, 4.552, -6.972], [-10.63, 4.553, -6.968], [-1.519, 4.562, -6.966], [-7.594, 1.351, -6.911], [-4.558, 1.339, -6.886], [-10.633, 1.338, -6.883], [-1.519, 1.334, -6.884], [-3.042, 0.157, -5.058], [0.004, 0.158, -5.058], [-9.104, 0.155, -5.064], [-6.085, 0.154, -5.064], [-3.038, 2.77, -4.931], [0.0, 2.77, -4.931], [-9.115, 2.77, -4.931], [-6.076, 2.77, -4.931], [-1.519, 1.561, -4.864], [-10.634, 1.561, -4.864], [-7.596, 1.561, -4.864], [-4.557, 1.561, -4.864], [-3.038, 4.38, -4.054], [0.0, 4.38, -4.054], [-9.115, 4.38, -4.054], [-6.076, 4.38, -4.054], [-1.519, 4.423, -3.02], [-10.634, 4.423, -3.02], [-7.596, 4.423, -3.02], [-4.557, 4.423, -3.02], [-1.519, 1.426, -2.931], [-10.634, 1.426, -2.931], [-7.596, 1.426, -2.931], [-4.557, 1.426, -2.931], [0.0, 1.469, -1.897], [-9.115, 1.469, -1.897], [-6.076, 1.469, -1.897], [-3.038, 1.469, -1.897], [-1.519, 4.288, -1.087], [-10.634, 4.288, -1.087], [-7.596, 4.288, -1.087], [-4.557, 4.288, -1.087], [0.0, 3.079, -1.02], [-9.115, 3.079, -1.02], [-6.076, 3.079, -1.02], [-3.038, 3.079, -1.02], [0.0, 5.69, -0.913], [-9.115, 5.69, -0.913], [-6.076, 5.69, -0.913], [-3.038, 5.69, -0.913], [-1.519, 4.504, 0.913], [-10.634, 4.504, 0.913], [-7.596, 4.504, 0.913], [-4.557, 4.504, 0.913], [-1.519, 1.308, 1.02], [-10.634, 1.308, 1.02], [-7.596, 1.308, 1.02], [-4.557, 1.308, 1.02], [0.0, 0.099, 1.087], [-9.115, 0.099, 1.087], [-6.076, 0.099, 1.087], [-3.038, 0.099, 1.087], [-1.519, 2.918, 1.897], [-10.634, 2.918, 1.897], [-7.596, 2.918, 1.897], [-4.557, 2.918, 1.897], [0.0, 2.961, 2.931], [-9.115, 2.961, 2.931], [-6.076, 2.961, 2.931], [-3.038, 2.961, 2.931], [0.0, 5.772, 3.02], [-9.115, 5.772, 3.02], [-6.076, 5.772, 3.02], [-3.038, 5.772, 3.02], [-10.634, 0.006, 4.054], [-7.596, 0.006, 4.054], [-4.557, 0.006, 4.054], [-1.519, 0.006, 4.054], [0.0, 2.826, 4.864], [-9.115, 2.826, 4.864], [-6.076, 2.826, 4.864], [-3.038, 2.826, 4.864], [-10.634, 1.616, 4.931], [-7.596, 1.616, 4.931], [-4.557, 1.616, 4.931], [-1.519, 1.616, 4.931], [-10.626, 4.231, 5.061], [-7.596, 4.233, 5.071], [-4.565, 4.231, 5.061], [-1.519, 4.232, 5.062], [-3.04, 3.054, 6.891], [-12.151, 3.053, 6.891], [-6.069, 3.038, 6.903], [-9.122, 3.038, 6.904], [-3.051, 5.65, 6.969], [-12.143, 5.65, 6.97], [-6.075, 5.642, 7.016], [-9.118, 5.642, 7.017], [-1.521, 4.46, 7.036], [-7.597, 4.44, 7.04], [-4.558, 4.439, 7.04], [-10.636, 4.439, 7.04], [-3.059, 1.456, 7.813], [-12.13, 1.456, 7.815], [-6.069, 1.452, 7.862], [-9.121, 1.452, 7.863], [-1.519, 1.454, 8.825], [-4.545, 1.472, 8.916], [-10.645, 1.47, 8.918], [-7.594, 1.478, 8.9], [-1.52, 4.401, 9.012], [-7.596, 4.302, 9.002], [-4.537, 4.338, 9.027], [-10.655, 4.338, 9.028], [-9.116, 4.368, 10.018], [-6.076, 4.368, 10.019], [-3.023, 4.367, 10.059], [-0.016, 4.368, 10.059], [-1.52, 1.495, 10.697], [-0.058, 2.724, 10.914], [-2.986, 2.725, 10.918], [-4.529, 1.448, 10.848], [-10.662, 1.45, 10.852], [-9.128, 0.158, 10.936], [-6.06, 0.159, 10.936], [-7.596, 1.373, 10.811], [-9.087, 2.735, 10.959], [-6.104, 2.736, 10.963], [-2.987, 0.176, 11.066], [-0.05, 0.176, 11.069], [-9.577, 2.632, 13.081], [-5.619, 2.639, 13.083], [-7.599, 4.014, 13.402], [-3.701, 3.936, 13.367], [-11.497, 3.925, 13.369], [-11.661, 0.38, 13.399], [-3.533, 0.388, 13.407], [-7.6, 0.474, 13.655], [-1.522, 4.296, 14.275], [-9.613, 4.624, 14.723], [-5.585, 4.629, 14.727], [-9.653, 1.07, 14.66], [-5.541, 1.076, 14.66], [-1.515, 0.768, 14.505], [-7.594, 2.703, 15.23], [-11.454, 2.587, 15.17], [-3.744, 2.599, 15.171], [-7.6, 5.398, 16.385], [-11.836, 5.602, 16.068], [-3.359, 5.598, 16.072], [-9.608, 3.784, 16.791], [-1.523, 4.024, 16.544], [-5.589, 3.781, 16.792], [-9.63, 1.496, 16.947], [-1.524, 1.76, 16.58], [-5.566, 1.494, 16.949], [-7.6, 3.182, 17.978], [-11.662, 3.32, 17.844], [-3.537, 3.319, 17.848], [-7.599, 0.927, 18.179], [-11.71, 1.036, 18.022], [-3.488, 1.033, 18.024], [-9.496, 5.106, 18.633], [-1.52, 5.46, 18.31], [-5.7, 5.103, 18.634], [-9.647, 2.465, 19.747], [-1.52, 2.448, 19.745], [-5.546, 2.467, 19.747], [-7.596, 4.036, 20.071], [-11.656, 3.978, 20.027], [-3.542, 3.979, 20.03], [-7.598, 0.476, 20.368], [-11.637, 0.429, 20.212], [-3.559, 0.428, 20.216], [-9.636, 4.656, 21.391], [-1.52, 4.651, 21.33], [-5.559, 4.658, 21.396], [-9.668, 1.101, 21.538], [-1.52, 1.093, 21.549], [-5.526, 1.103, 21.539], [-7.595, 2.682, 21.876], [-11.669, 2.614, 21.841], [-3.522, 2.615, 21.843], [-7.604, 5.634, 23.133], [-11.67, 5.558, 23.182], [-3.523, 5.553, 23.186], [-9.658, 4.046, 23.54], [-1.521, 4.024, 23.507], [-5.53, 4.047, 23.545], [-9.626, 1.789, 23.674], [-1.519, 1.772, 23.723], [-5.568, 1.788, 23.677], [-7.594, 3.482, 24.704], [-11.626, 3.367, 24.812], [-3.565, 3.364, 24.816], [-7.596, 1.212, 24.902], [-11.647, 1.107, 24.989], [-3.545, 1.105, 24.991], [-9.709, 5.372, 25.366], [-1.521, 5.356, 25.342], [-5.475, 5.369, 25.377]]}, "structure_relaxed_in_r2scan": {"lattice_angstrom": [[0.0, 5.808, 0.0], [-12.153, 0.0, 0.0], [-0.018, 0.366, 41.704]], "species": ["Ru", "Ru", "Ru", "P", "P", "P", "Ru", "Ru", "Ru", "P", "Ru", "Ru", "P", "P", "Ru", "O", "O", "O", "O", "O", "O", "O", "Ga", "O", "Ga", "Ga", "Ga", "Ga", "Ga", "Ga", "Ga", "O", "O", "O", "O", "O", "O", "O", "O", "Ga", "Ga", "Ga", "Ga", "Ga", "Ga", "Ga", "Ga", "O", "O", "O", "O", "O", "O", "O", "O", "O", "O", "O", "O", "O", "O", "O", "O", "Ga", "Ga", "Ga", "Ga", "Ga", "Ga", "Ga", "Ga", "O", "O", "O", "O", "O", "O", "O", "O", "Ga", "Ga", "Ga", "Ga", "Ga", "Ga", "Ga", "Ga", "O", "O", "O", "O", "O", "O", "O", "O", "O", "O", "O", "O", "O", "O", "O", "O", "Ga", "Ga", "Ga", "Ga", "Ga", "Ga", "Ga", "Ga", "O", "O", "O", "O", "O", "O", "O", "O", "Ga", "Ga", "Ga", "Ga", "Ga", "Ga", "Ga", "Ga", "O", "O", "O", "O", "O", "O", "O", "O", "O", "O", "O", "O", "O", "O", "O", "O", "Ga", "Ga", "Ga", "Ga", "Ga", "Ga", "Ga", "Ga", "O", "O", "O", "O", "O", "O", "O", "O", "Ga", "Ga", "Ga", "Ga", "Ga", "O", "O", "Ga", "Ga", "O", "O", "Ga", "O", "O", "O", "O", "Ru", "Ru", "P", "P", "P", "Ru", "Ru", "Ru", "Ru", "Ru", "Ru", "P", "P", "P", "Ru", "Ru", "Ru", "Ru", "Ru", "Ru", "P", "P", "P", "Ru", "Ru", "Ru", "Ru", "Ru", "Ru", "P", "P", "P", "Ru", "Ru", "Ru", "Ru", "Ru", "Ru", "P", "P", "P", "Ru", "Ru", "Ru", "Ru", "Ru", "Ru", "P", "P", "P", "Ru", "Ru", "Ru", "Ru", "Ru", "Ru", "P", "P", "P", "Ru", "Ru", "Ru", "Ru", "Ru", "Ru", "P", "P", "P", "Ru", "Ru", "Ru"], "cartesian_positions_angstrom": [[-5.765, 1.802, -15.266], [-9.394, 1.802, -15.268], [-1.504, 2.27, -15.089], [-11.819, 3.657, -14.65], [-3.346, 3.654, -14.649], [-7.579, 3.379, -14.661], [-7.579, 5.629, -14.726], [-3.527, 5.936, -14.483], [-11.634, 5.939, -14.483], [-1.504, 0.514, -13.65], [-5.417, 4.034, -13.749], [-9.744, 4.035, -13.761], [-5.652, 0.472, -13.435], [-9.506, 0.47, -13.438], [-7.573, 1.818, -13.083], [-10.67, 4.224, -10.986], [-4.518, 4.225, -10.992], [-4.514, 1.704, -10.929], [-1.517, 1.679, -10.938], [-10.672, 1.704, -10.93], [-1.518, 4.197, -10.939], [-7.604, 1.642, -10.901], [-6.045, 2.967, -10.81], [-7.6, 4.191, -10.883], [-9.149, 2.968, -10.79], [-3.016, 2.944, -10.703], [-0.019, 2.945, -10.701], [-4.542, 0.054, -10.077], [-10.649, 0.055, -10.075], [-1.519, 0.033, -10.06], [-7.597, -0.005, -10.0], [-9.14, 0.058, -9.001], [-6.052, 0.058, -9.005], [-3.036, 0.045, -9.003], [-0.002, 0.046, -9.002], [-6.064, 2.919, -8.874], [-9.127, 2.919, -8.862], [-3.033, 2.928, -8.806], [-0.004, 2.928, -8.804], [-7.592, 2.944, -7.858], [-4.571, 2.946, -7.813], [-10.622, 2.947, -7.806], [-1.519, 2.952, -7.778], [-6.073, 5.762, -7.051], [-9.117, 5.761, -7.05], [-3.042, 5.76, -7.05], [-12.15, 5.76, -7.049], [-7.594, 4.559, -6.989], [-4.56, 4.556, -6.946], [-10.631, 4.558, -6.941], [-1.519, 4.566, -6.931], [-7.594, 1.352, -6.883], [-4.559, 1.345, -6.866], [-10.632, 1.345, -6.863], [-1.519, 1.342, -6.859], [-3.043, 0.165, -5.034], [0.004, 0.165, -5.032], [-9.107, 0.162, -5.039], [-6.083, 0.162, -5.039], [-3.038, 2.77, -4.931], [0.0, 2.77, -4.931], [-9.115, 2.77, -4.931], [-6.076, 2.77, -4.931], [-1.519, 1.561, -4.864], [-10.634, 1.561, -4.864], [-7.596, 1.561, -4.864], [-4.557, 1.561, -4.864], [-3.038, 4.38, -4.054], [0.0, 4.38, -4.054], [-9.115, 4.38, -4.054], [-6.076, 4.38, -4.054], [-1.519, 4.423, -3.02], [-10.634, 4.423, -3.02], [-7.596, 4.423, -3.02], [-4.557, 4.423, -3.02], [-1.519, 1.426, -2.931], [-10.634, 1.426, -2.931], [-7.596, 1.426, -2.931], [-4.557, 1.426, -2.931], [0.0, 1.469, -1.897], [-9.115, 1.469, -1.897], [-6.076, 1.469, -1.897], [-3.038, 1.469, -1.897], [-1.519, 4.288, -1.087], [-10.634, 4.288, -1.087], [-7.596, 4.288, -1.087], [-4.557, 4.288, -1.087], [0.0, 3.079, -1.02], [-9.115, 3.079, -1.02], [-6.076, 3.079, -1.02], [-3.038, 3.079, -1.02], [0.0, 5.69, -0.913], [-9.115, 5.69, -0.913], [-6.076, 5.69, -0.913], [-3.038, 5.69, -0.913], [-1.519, 4.504, 0.913], [-10.634, 4.504, 0.913], [-7.596, 4.504, 0.913], [-4.557, 4.504, 0.913], [-1.519, 1.308, 1.02], [-10.634, 1.308, 1.02], [-7.596, 1.308, 1.02], [-4.557, 1.308, 1.02], [0.0, 0.099, 1.087], [-9.115, 0.099, 1.087], [-6.076, 0.099, 1.087], [-3.038, 0.099, 1.087], [-1.519, 2.918, 1.897], [-10.634, 2.918, 1.897], [-7.596, 2.918, 1.897], [-4.557, 2.918, 1.897], [0.0, 2.961, 2.931], [-9.115, 2.961, 2.931], [-6.076, 2.961, 2.931], [-3.038, 2.961, 2.931], [0.0, 5.772, 3.02], [-9.115, 5.772, 3.02], [-6.076, 5.772, 3.02], [-3.038, 5.772, 3.02], [-10.634, 0.006, 4.054], [-7.596, 0.006, 4.054], [-4.557, 0.006, 4.054], [-1.519, 0.006, 4.054], [0.0, 2.826, 4.864], [-9.115, 2.826, 4.864], [-6.076, 2.826, 4.864], [-3.038, 2.826, 4.864], [-10.634, 1.616, 4.931], [-7.596, 1.616, 4.931], [-4.557, 1.616, 4.931], [-1.519, 1.616, 4.931], [-10.628, 4.224, 5.032], [-7.596, 4.226, 5.042], [-4.564, 4.224, 5.032], [-1.519, 4.225, 5.034], [-3.041, 3.056, 6.863], [-12.151, 3.056, 6.864], [-6.068, 3.044, 6.873], [-9.124, 3.044, 6.873], [-3.05, 5.655, 6.93], [-12.142, 5.655, 6.93], [-6.072, 5.653, 6.966], [-9.119, 5.653, 6.966], [-1.519, 4.464, 7.035], [-7.596, 4.449, 7.035], [-4.557, 4.444, 7.041], [-10.634, 4.444, 7.041], [-3.062, 1.455, 7.807], [-12.129, 1.455, 7.808], [-6.067, 1.452, 7.854], [-9.125, 1.452, 7.854], [-1.519, 1.452, 8.792], [-4.546, 1.477, 8.888], [-10.646, 1.477, 8.888], [-7.596, 1.488, 8.86], [-1.519, 4.402, 8.981], [-7.596, 4.325, 8.965], [-4.538, 4.351, 8.996], [-10.653, 4.351, 8.996], [-9.113, 4.382, 10.003], [-6.078, 4.382, 10.003], [-3.024, 4.378, 10.046], [-0.014, 4.378, 10.046], [-1.519, 1.494, 10.676], [-0.054, 2.724, 10.864], [-2.984, 2.724, 10.864], [-4.531, 1.456, 10.851], [-10.661, 1.456, 10.851], [-9.127, 0.185, 10.886], [-6.064, 0.185, 10.886], [-7.596, 1.394, 10.783], [-9.079, 2.752, 10.926], [-6.112, 2.752, 10.926], [-2.986, 0.186, 11.027], [-0.053, 0.186, 11.027], [-9.616, 2.64, 13.094], [-5.576, 2.64, 13.094], [-7.596, 4.024, 13.408], [-3.666, 3.954, 13.388], [-11.526, 3.954, 13.388], [-11.66, 0.422, 13.517], [-3.532, 0.421, 13.515], [-7.596, 0.468, 13.737], [-1.519, 4.405, 14.308], [-9.602, 4.637, 14.736], [-5.59, 4.637, 14.737], [-9.652, 1.092, 14.684], [-5.54, 1.092, 14.684], [-1.52, 0.863, 14.54], [-7.596, 2.707, 15.247], [-11.487, 2.653, 15.196], [-3.705, 2.652, 15.196], [-7.596, 5.339, 16.431], [-11.798, 5.387, 16.184], [-3.393, 5.388, 16.183], [-9.643, 3.723, 16.767], [-1.52, 3.87, 16.539], [-5.551, 3.723, 16.768], [-9.634, 1.452, 16.963], [-1.52, 1.612, 16.71], [-5.558, 1.451, 16.964], [-7.597, 3.132, 17.991], [-11.661, 3.182, 17.934], [-3.533, 3.182, 17.934], [-7.596, 0.881, 18.198], [-11.709, 0.898, 18.051], [-3.484, 0.898, 18.05], [-9.547, 5.032, 18.605], [-1.52, 5.232, 18.392], [-5.649, 5.031, 18.606], [-9.624, 2.41, 19.784], [-1.52, 2.41, 19.792], [-5.571, 2.41, 19.784], [-7.596, 3.969, 20.094], [-11.638, 3.919, 20.08], [-3.556, 3.919, 20.08], [-7.597, 0.405, 20.376], [-11.649, 0.372, 20.25], [-3.545, 0.372, 20.25], [-9.632, 4.609, 21.406], [-1.521, 4.596, 21.371], [-5.562, 4.609, 21.407], [-9.649, 1.052, 21.573], [-1.521, 1.055, 21.602], [-5.545, 1.052, 21.573], [-7.597, 2.631, 21.913], [-11.661, 2.555, 21.892], [-3.533, 2.555, 21.892], [-7.597, 5.648, 23.191], [-11.681, 5.561, 23.226], [-3.513, 5.558, 23.227], [-9.663, 4.027, 23.561], [-1.52, 4.022, 23.56], [-5.531, 4.027, 23.562], [-9.643, 1.773, 23.706], [-1.521, 1.757, 23.762], [-5.552, 1.771, 23.707], [-7.597, 3.469, 24.717], [-11.637, 3.355, 24.852], [-3.557, 3.354, 24.852], [-7.597, 1.2, 24.98], [-11.637, 1.097, 25.048], [-3.557, 1.096, 25.048], [-9.69, 5.372, 25.343], [-1.52, 5.384, 25.369], [-5.503, 5.37, 25.346]]}}], "notes_on_the_results": {"notes": ["the search could add or remove atoms at the chemical potentials given, as if from a reservoir, and the interface energy includes what that gained; had the two crystals been their only source, with pure elements left over, the same cells would give 2.03 J/m², or less if those elements reacted in turn", "the valence edge is the highest level on the k-mesh, without spin–orbit coupling, so the gap and the hole barrier may be a little over this method's converged values"]}, "run_times": ["structure search with the learned potential PET-MAD, 2 runs (246 atoms): 1,263 to 2,094 s each on 16 vCPUs (AMD EPYC).", "r²SCAN relaxation, 2 runs (246 atoms): 896 to 1,072 s each on 16 vCPUs (Intel Xeon).", "r²SCAN single point (246 atoms): 1,800 s on 16 vCPUs (Intel Xeon).", "r²SCAN single point (246 atoms): 203 s on 60 vCPUs (Intel Xeon)."]}